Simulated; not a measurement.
{"formula": "Ga5P3Se3", "space_group": "Pmm2", "property": "point defect", "of": {"defect": "Mn on Ga's site", "site": ["Ga", "2g", 0, 0.3365, 0.0084]}, "method": {"name": "r²SCAN supercell at one k-point, searched from several starting structures in PBEsol, corrected for its size, and set against HSE06's band edges", "program": "VASP 6.6.1, with our DFT code for the band edges and the permittivity, and pydefect 0.10.1 for the correction", "known_error": "Twenty-nine levels of Ti to Cu, nearly all in tetrahedral semiconductors, were 0.2 eV from measured ones on average, but both in gaps of over 3.5 eV were 0.8 too high; formation energies were 0.5 eV off for Schottky and Frenkel pairs, nearly all in halides, and a like calculation of neutral oxygen vacancies was 0.8 eV off."}, "notes": ["Charges from +4 to −2 were calculated, in a supercell of 55 atoms whose images lie 9.5 Å apart. There, at one mean-value k-point, away from Γ, VASP relaxed 44 defect structures with PBEsol, and then, with r²SCAN, the best at each charge that the defect held. A relaxation stops, often at its first step in the second functional, once it is predicted to gain under 4 meV more in the first or 8 meV in the second, and that gain is counted. One that runs out of steps may have up to 50 meV left. The size correction (after Kumagai and Oba) uses a static permittivity of 10.4 to 11.9 by axis.", "Only the nearest neighbours are listed, so longer bonds may be left out."], "caution": "Some of these results are doubtful; see the notes after them.", "values": {"host_band_gap_eV": 1.59, "stable_charges": [0, -1], "transition_levels": [{"charges": "0/-1", "above_valence_band_eV": 0.52, "below_conduction_band_eV": 1.08}], "formation_energy_with_fermi_level_at_valence_band_top_eV": {"0": 0.71, "-1": 1.23}, "formation_energy_with_fermi_level_in_mid_gap_eV": 0.43, "growth_for_these_energies": {"favours_the_defect": "most", "chemical_potentials_from_elements_at_0_K_eV": {"Mn": -1.48, "Ga": -0.99}, "in_equilibrium_with": ["the phases into which the crystal would decompose, in its place", "solid GaP from the Materials Project", "solid Ga₂Se₃ from the Materials Project", "solid MnP₄ from the Materials Project", "solid MnGa₂Se₄ from the Materials Project"]}, "unpaired_electrons": {"0": 4, "-1": 5}, "capture_of_a_carrier": {"charge_before": 0, "captures": "electron", "zero_phonon_line_eV": 1.08, "relaxation_energy_eV": 0.22, "mean_phonon_energy_meV": 23, "huang_rhys_factor": null, "classical_barrier_to_nonradiative_capture_eV": null, "emission_peak_if_radiative_eV": 0.86, "emission_width_at_300_K_eV": 0.26}}, "structure": {"cell": {"a": 3.86, "b": 11.578, "c": 5.509}, "sites": [["Ga", "1a", 0, 0, 0], ["Ga", "2g", 0, 0.3365, 0.0084], ["Ga", "2h", 0.5, 0.1632, 0.4969], ["P", "1c", 0.5, 0, 0.7516], ["P", "2g", 0, 0.1667, 0.2493], ["Se", "1b", 0, 0.5, 0.2591], ["Se", "2h", 0.5, 0.3412, 0.7306]], "relaxed_in": "r²SCAN", "starting_structure": "a calculated one, made by putting other elements into a structure from the Materials Project or the Crystallography Open Database and relaxing it with the learned potential PET-OMat"}, "ground_state": {"method": "r²SCAN", "program": "our DFT code", "energy_above_hull_meV_per_atom": 6, "magnetic_order": "none"}, "notes_on_the_results": {"notes": ["Aligned by the mean electrostatic potential, HSE06's valence-band top lies 0.30 eV below r²SCAN's, and its conduction-band bottom 0.23 eV above r²SCAN's, whose gap is 1.06 eV with the supercell's settings. Unless it is said below, a deep level stays put while those edges move, so its depth changes by that edge's shift.", "At a charge of 0, with four unpaired electrons and 86% of the atoms' spin on one Mn, it has 3 Se at 2.40 to 2.50 Å and 1 P at 2.45 Å, where Ga had 3 Se at 2.34 to 2.46 Å and 1 P at 2.37 Å. At a charge of −1, with five unpaired electrons and 95% of the atoms' spin on one Mn, it has 3 Se at 2.43 to 2.53 Å and 1 P at 2.44 Å, where Ga had 3 Se at 2.34 to 2.46 Å and 1 P at 2.37 Å.", "These energies put the crystal 6 meV per atom above its competing phases of other formulas, which is within the functional's error, so it is taken as level with them, which narrows the chemical potentials' range or fixes them.", "At a charge of 0 the defect can capture an electron from the conduction-band bottom, which frees 1.08 eV. The atoms then move, by 3.0 amu^½ Å in mass-weighted distance, and give 0.22 eV to phonons, so the emission peaks at 0.86 eV. Of that relaxation, 0.07 eV is the correction for the cell's size, mostly for the ions' polarisation beyond it. The motion and its forces are only those within the cell. By the forces that set off that motion, the phonons' mean energy is 23 meV. That makes the band 0.17 eV wide at half its height in the cold, and 0.26 eV at 300 K. The classical barrier to capture and the Huang–Rhys factor are too sensitive to the small forces that were left on the initial structure to be given. Any error in HSE06's gap passes into these energies. Stiff modes rule the phonons' mean energy, so a Huang–Rhys factor made from it would be a lower bound. This isn't the light of a transition within Mn's own d or f shells, which wasn't calculated. In our tests in GaN, this method's emission peaks were 0.15 to 0.9 eV too low.", "It didn't settle on every site, so a lower one may have been missed. Where Mn has a partly filled d or f shell, its levels are less sure, since r²SCAN misplaces such a shell.", "Elemental Mn is taken as antiferromagnetic, body-centred cubic δ-Mn. That came out below α-Mn, the real form at room temperature, in the collinear magnetic orders that we calculated. With the Fermi level less than 0.37 eV below the conduction-band bottom its energy is below zero, so it would form until it had pushed the Fermi level back.", "At one or more charges, the potentials at the distant atoms, on which the correction for the supercell's size is aligned, disagree among themselves. So that correction is unusually uncertain there, and the values that it's likeliest to spoil aren't given.", "The remaining notes are on the crystal's structure and ground state.", "At its size, the gap in r²SCAN is typically 20 to 40% too narrow, by our tests, and can be under half the real one."]}, "run_times": {"this_property": ["Our DFT code, r²SCAN single point (11 atoms, 32 k-points): 10 s on 4 vCPUs (AMD EPYC).", "Our DFT code, HSE06 single point with band energies (11 atoms, 64 k-points, bands at 4 k-points): 1.8 min on 16 vCPUs (AMD EPYC).", "Our DFT code, r²SCAN single point with band energies (11 atoms, 72 k-points, bands at 4 k-points): 13 s on 4 vCPUs (AMD EPYC).", "Our DFT code, r²SCAN DFPT Γ-point phonons, permittivity and Born charges with their ground state (11 atoms, 100 k-points, 384-point k-mesh for the density and further k-points of its own for the field's response): 87 s on 16 vCPUs (AMD EPYC).", "pydefect, finite-size charge corrections, 48 runs: 2 to 3 s each on 4 vCPUs (AMD EPYC), summing to 2.0 min.", "Its runs, timed or not, include those on the perfect crystal, and any on an element, but not those behind its hull of competing phases."]}}